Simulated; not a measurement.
{"formula": "(NH4)2C2O4·H2O", "space_group": "P2_12_12", "property": "orbital make-up of the electronic states", "method": {"name": "r²SCAN+rVV10, with Löwdin's projections of the states", "program": "our DFT code", "known_error": "In our tests on 61 crystals, our DFT code and VASP agreed within 0.05 eV on a centre and 1 point on a share nine times in ten, but another choice of orbitals often changes a share by 10 to 60% of itself, and typically moves a centre by 0.1 eV, or by 0.3 for an early metal's d and 0.7 for a metal's p."}, "notes": ["Our DFT code projects the states on free atoms' orbitals, made orthogonal by Löwdin's method, and our own script averages over energy, so counts and shares are approximate.", "A shell's centre is the mean energy of the middle 80% of its filled states, over all its element's atoms, and its marks are the means around their 10% and 90% points. Its count includes its share of the bonds, so a formally empty shell has one too.", "Energies are from the valence-band top, and states are counted down to −12 eV. A shell may have gaps between its marks, so its centre is a mean and needn't be a level. Weight in a distant band can pull a mark far out, and the centre too.", "The shares of the highest filled and the lowest empty state are means over any states that are degenerate with them. Those within 0.3 eV can differ, since a flatter band nearby can outweigh that state.", "The rest of the states lies in shells that aren't named, such as most elements' outer s, or in no orbital, as between the atoms.", "The remaining notes are on the crystal's structure and ground state.", "In a crystal of molecules, the gap in r²SCAN+rVV10 was typically 35 to 45% narrower than by G₀W₀ in our tests."], "caution": "Some of these results are doubtful; see the notes after them.", "values": {"filled_shells": {"C 2p": {"electrons_per_atom": 1.9, "centre_eV": -6.09, "lower_mark_eV": -10.5, "upper_mark_eV": -2.8}, "H 1s": {"electrons_per_atom": 0.4, "centre_eV": -7.17, "lower_mark_eV": -7.8, "upper_mark_eV": -5.5}, "O 2p": {"electrons_per_atom": 4.8, "centre_eV": -3.12, "lower_mark_eV": -7.3, "upper_mark_eV": -0.5}, "N 2p": {"electrons_per_atom": 4.3, "centre_eV": -6.77, "lower_mark_eV": -7.7, "upper_mark_eV": -4.0}}, "shares_within_0.3_eV_of_the_valence_band_top_percent": {"O 2p": 79, "C 2p": 9, "N 2p": 4, "H 1s": 2, "the rest": 8}, "shares_within_0.3_eV_of_the_conduction_band_bottom_percent": {"O 2p": 47, "C 2p": 44, "H 1s": 3, "N 2p": 1, "the rest": 6}, "shares_of_the_highest_filled_state_percent": {"O 2p": 78, "C 2p": 9, "N 2p": 4, "H 1s": 1, "the rest": 7}, "shares_of_the_lowest_empty_state_percent": {"O 2p": 44, "C 2p": 43, "H 1s": 5, "the rest": 8}}, "structure": {"cell": {"a": 7.959, "b": 10.313, "c": 3.614}, "sites": [["C", "4c", 0.0939, 0.478, 0.4308], ["H", "4c", 0.0161, 0.7348, 0.761], ["H", "4c", 0.0597, 0.8561, 0.0718], ["H", "4c", 0.0982, 0.02, 0.4806], ["H", "4c", 0.1458, 0.706, 0.1128], ["H", "4c", 0.2066, 0.8064, 0.7661], ["O", "2a", 0, 0, 0.3245], ["O", "4c", 0.1233, 0.3608, 0.5013], ["O", "4c", 0.2028, 0.5623, 0.3571], ["N", "4c", 0.1064, 0.7769, 0.9291]], "relaxed_in": "r²SCAN+rVV10", "starting_structure": "a measured one from the Crystallography Open Database"}, "ground_state": {"method": "r²SCAN+rVV10", "program": "our DFT code", "energy_above_hull_meV_per_atom": 25, "magnetic_order": "none"}, "notes_on_the_results": {"notes": ["What a shell has below the lowest energy that is counted, as in the 2s bands of N, O and F, is left out, so its count can be short. That limit may run through a band here, so the marks and centres of C 2p may depend on it.", "The remaining notes are on the crystal's structure and ground state.", "Its volume ends 6% smaller than in the measured structure from which it began. The calculation leaves out thermal and zero-point expansion."]}, "run_times": {"this_property": ["Our DFT code, r²SCAN+rVV10 single point with density of states (38 atoms, 84 k-points, 630-point k-mesh for the density of states): 46 s on 16 vCPUs (AMD EPYC)."]}}